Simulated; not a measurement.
{"formula": "Mg2HgTe3", "space_group": "Cc", "property": "point defect", "of": {"defect": "Hg on Mg's site", "site": ["Mg", "4a", 0, 0.0827, 0]}, "method": {"name": "HSE06 supercell at one k-point, with the atoms held where r²SCAN+rVV10 left them after a search in PBEsol, and corrected for its size", "program": "VASP 6.6.1, with our DFT code for the band gap and the permittivities, and pydefect 0.10.1 for the correction", "known_error": "This sort of defect wasn't checked systematically, but donors' levels deeper than 0.1 eV were 0.3 eV from measured ones on average, and anion vacancies' 0.5 eV."}, "notes": ["Charges from +2 to −2 were calculated, in a supercell of 48 atoms whose images lie 12.1 Å apart. There, at one mean-value k-point, away from Γ, VASP relaxed 18 defect structures with PBEsol, and then, with r²SCAN+rVV10, the best at each charge that the defect held. A relaxation stops, often at its first step in the second functional, once it is predicted to gain under 4 meV more in the first or 8 meV in the second, and that gain is counted. One that runs out of steps may have up to 50 meV left. The size correction (after Kumagai and Oba) uses a static permittivity of 10.3 to 11.1 by axis. Of two sites it is on the one that is lowest at a charge of 0, by 0.00 eV in PBEsol. Its other charges were started only there, and on another site its levels may differ.", "An electron that might trap itself beside it wasn't sought. This Hg has no valence electron left to give once the defect's charge is 0, so at +2 the further holes are on the host's atoms. Only the nearest neighbours are listed, so longer bonds may be left out.", "The remaining notes are on the crystal's structure and ground state.", "The gap in r²SCAN+rVV10 is typically 20 to 30% too narrow, by our tests.", "With spin–orbit coupling a gap in r²SCAN+rVV10 is usually too narrow, so it needn't be nearer the real one than the gap without."], "caution": "Some of these results are doubtful; see the notes after them.", "values": {"host_band_gap_eV": 2.08, "stable_charges": [2, 0], "further_charges_may_be_stable": true, "transition_levels": [{"charges": "+2/0", "above_valence_band_eV": 0.1, "below_conduction_band_eV": 1.98}]}, "structure": {"cell": {"a": 7.917, "b": 13.709, "c": 7.936, "beta": 109.59}, "sites": [["Mg", "4a", 0, 0.0827, 0], ["Mg", "4a", 0.0044, 0.2496, 0.5006], ["Hg", "4a", 0.0025, 0.4159, 0.9991], ["Te", "4a", 0.3739, 0.0854, 0.1207], ["Te", "4a", 0.3771, 0.253, 0.6286], ["Te", "4a", 0.3832, 0.4161, 0.128]], "relaxed_in": "r²SCAN+rVV10", "starting_structure": "a calculated one from the Alexandria database"}, "ground_state": {"method": "r²SCAN+rVV10", "program": "our DFT code", "energy_above_hull_meV_per_atom": 12, "magnetic_order": "none"}, "notes_on_the_results": {"notes": ["VASP then ran HSE06 on two of the defect's structures and on the perfect cell, with the atoms held. Those are the states that were stable in r²SCAN or might become so, and the hybrid hasn't tested any other charge. The valence-band top is the perfect cell's highest level, moved by r²SCAN's step from its k-point to the true top, and the gap of 2.1 eV is HSE06's by our DFT code. These values leave out spin–orbit coupling, which narrows the ground state's gap by 0.24 eV.", "As the Fermi level rises through the gap, the defect's charge goes from +2 to 0. (+2/0) lies 0.10 eV above the valence-band top and 1.98 eV below the conduction-band bottom. It takes more than one electron at once, and there the charge +1 lies at most 0.10 eV higher (which is what a free hole adds to the charge of 0), so the size of any negative U isn't known. No negative state was found to be stable in the gap.", "Counting from the valence-band top, the study from r²SCAN+rVV10's energies, in the same gap, has (+2/0) at 0.04 eV.", "At a charge of 0, it has 4 Te at 2.81 Å, where Mg had 4 Te at 2.78 Å. At a charge of +2, it has 4 Te at 2.68 to 3.15 Å, where Mg had 4 Te at 2.78 Å, and lies 1.1 Å off the site, and 2 Te atoms have moved 0.8 to 0.9 Å towards the defect's site, and two Te have formed a bond of 2.86 Å.", "That near the valence-band top, and at so high a charge, (+2/0) may not lie in the gap at all, given the error of the correction for the cell's size."]}, "run_times": {"this_property": ["Our DFT code, r²SCAN single point, 2 runs (12 atoms): 13 s (3×3×3 k-mesh) and 30 s (96 k-points) on 4 vCPUs (AMD EPYC).", "Our DFT code, r²SCAN single point with band energies (12 atoms, 3×3×3 k-mesh, bands at 80 k-points): 18 s on 16 vCPUs (AMD EPYC).", "Our DFT code, r²SCAN single point with band energies, 4 runs (12 atoms): from 15 s (3×3×3 k-mesh, bands at 8 k-points) to 34 s (60 k-points, bands at 4 k-points) on 4 vCPUs (AMD EPYC), summing to 85 s.", "Our DFT code, HSE06 single point with band energies (12 atoms, 3×3×3 k-mesh, bands at 3 k-points): 2.5 min on 16 vCPUs (AMD EPYC).", "Our DFT code, r²SCAN DFPT Γ-point phonons, permittivity and Born charges with their ground state (12 atoms, 36 k-points, 6×6×6 k-mesh for the density and further k-points of its own for the field's response): 3.6 min on 16 vCPUs (AMD EPYC).", "pydefect, finite-size charge corrections, 15 runs: 2 to 3 s each on 4 vCPUs (AMD EPYC), summing to 43 s.", "Its runs, timed or not, include those on the perfect crystal, and the semilocal search for the defect's structures."]}}